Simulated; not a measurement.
{"formula": "Al5Se8", "space_group": "F-43m", "property": "Bader charges", "method": {"name": "r²SCAN, with Bader's analysis of the density", "program": "our DFT code", "known_error": "In our tests on over 100 crystals, our DFT code's and VASP's mean charges of an element differed by 0.01 e in the median, and by about 0.3 e at most, in perchlorates, where our DFT code's match a calculation with all the electrons."}, "notes": ["Sites are numbered by element in the order of the structure's list, and are given only where an element's atoms differ by 0.05 e or more.", "A Bader charge is not an oxidation state: in a salt it's usually smaller, and in an alloy it also counts how the atoms share the space.", "Our own script averages the atoms' charges, and gives any maximum of the density on a bond between two like atoms of a non-metal or metalloid to those atoms.", "Electrons between the atoms, as in an electride, count as an atom's unless the density has a maximum there."], "structure": {"cell": {"a": 10.444}, "sites": [["Al", "4a", 0, 0, 0], ["Al", "16e", 0.3847, 0.3847, 0.3847], ["Se", "16e", 0.1337, 0.1337, 0.1337], ["Se", "16e", 0.623, 0.623, 0.623]], "relaxed_in": "r²SCAN", "starting_structure": "a calculated one from the Materials Project"}, "values": {"mean_charges_e": {"Al": 2.23, "Se": -1.39}, "charges_of_unlike_sites_e": {"Se1": -1.45, "Se2": -1.33}, "mean_basin_volumes_Å3": {"Al": 5.7, "Se": 32.0}}, "ground_state": {"method": "r²SCAN", "program": "our DFT code", "energy_above_hull_meV_per_atom": 84, "magnetic_order": "none"}, "run_times": {"this_property": ["Our DFT code, r²SCAN single point with Bader charges (13 atoms, 7×7×7 k-mesh): 44 s on 4 vCPUs (Intel Xeon)."]}}